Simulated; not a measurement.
{"formula": "VSe2", "space_group": "C2/m", "property": "Bader charges", "method": {"name": "r²SCAN+rVV10, with Bader's analysis of the density", "program": "our DFT code", "known_error": "In our tests on over 100 crystals, our DFT code's and VASP's mean charges of an element differed by 0.01 e in the median, and by about 0.3 e at most, in perchlorates, where our DFT code's match a calculation with all the electrons."}, "notes": ["A Bader charge is not an oxidation state: in a salt it's usually smaller, and in an alloy it also counts how the atoms share the space.", "Our own script averages the atoms' charges, and gives any maximum of the density on a bond between two like atoms of a non-metal or metalloid to those atoms.", "Electrons between the atoms, as in an electride, count as an atom's unless the density has a maximum there.", "The remaining notes are on the crystal's structure and ground state.", "Without a U, r²SCAN+rVV10 can turn an insulating sulfide or selenide with moments into a metal, as r²SCAN did GaV₄S₈ in our tests, though most such metals had no gap in HSE06 either.", "r²SCAN+rVV10 can give a metal moments that are too large, or that the real one lacks, and can choose the wrong order."], "caution": "The crystal's structure or ground state is in some doubt; see the notes after the results.", "structure": {"cell": {"a": 5.821, "b": 3.438, "c": 6.597, "beta": 107.16}, "sites": [["V", "2a", 0, 0, 0], ["Se", "4i", 0.2517, 0, 0.7556]], "relaxed_in": "r²SCAN+rVV10", "starting_structure": "a calculated one from the Open Quantum Materials Database"}, "values": {"mean_charges_e": {"V": 1.4, "Se": -0.7}, "mean_basin_volumes_Å3": {"V": 9.7, "Se": 26.7}}, "ground_state": {"method": "r²SCAN+rVV10", "program": "our DFT code", "energy_above_hull_meV_per_atom": 16, "magnetic_order": "ferromagnetic", "kind_of_order_is_decided_in_this_method": false}, "notes_on_the_results": {"notes": ["The remaining notes are on the crystal's structure and ground state.", "Another structure of this formula, one built by analogy with a form of TaSe₂, in space group R3m, lies 11 meV per atom below the crystal.", "Another structure of this formula, one from the Materials Project in space group P-3m1, lies 6 meV per atom below the crystal.", "The magnetic order is undecided, since the lowest states are too close to rank with confidence."]}, "run_times": {"this_property": ["Our DFT code, r²SCAN+rVV10 single point with Bader charges (3 atoms, 4,000 k-points, spin-polarised): 51 s on 16 vCPUs (Intel Xeon)."]}}